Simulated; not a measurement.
{"material": "amorphous Zn₆₀Ge₂₀W₂₀ oxide", "nominal_atomic_percent": {"Ge": 7.69, "O": 61.54, "W": 7.69, "Zn": 23.08}, "how_its_cells_were_made": "The learned potential PET-MAD-S 1.6 cooled 6 melts of about 104 atoms (starting temperature 2300 to 2600 K) at 51 to 57 K/ps, with its pressure corrected to DFT's, to 45% of their starting temperature, and then to 300 K in a few ps. VASP, in r²SCAN+rVV10 without spin, then relaxed each glass's atoms and volume at 0 K. Springs kept the hot anions from pairing. So fast a quench leaves more disorder than a real glass has, and the composition may really crystallise or unmix.", "cell": "Number 6 of 6. One cell's values scatter about the glass's.", "atoms_in_the_cell": {"Ge": 8, "O": 64, "W": 8, "Zn": 24}, "structure": {"method": "A learned potential's quench, last relaxed in r²SCAN+rVV10 by our DFT code.", "cubic_cell_side_angstrom": 10.98, "positions_angstrom": {"Ge": [[0.66, 9.63, 6.84], [4.6, 10.85, 2.08], [1.07, 0.19, 10.67], [5.21, 1.81, 7.79], [4.24, 9.84, 7.82], [1.95, 10.94, 4.05], [5.55, 8.37, 5.24], [2.97, 3.85, 7.65]], "O": [[5.16, 4.15, 10.82], [1.31, 6.89, 4.74], [7.82, 1.69, 0.59], [4.64, 1.08, 0.88], [6.53, 1.16, 6.89], [8.2, 0.01, 8.99], [9.22, 7.23, 10.1], [10.72, 4.32, 6.19], [5.49, 7.1, 0.75], [6.41, 9.88, 5.6], [10.41, 6.57, 7.59], [0.01, 3.51, 0.92], [1.14, 1.5, 3.94], [6.56, 4.74, 4.15], [4.32, 8.51, 6.69], [8.06, 8.67, 7.42], [6.5, 7.97, 3.51], [1.08, 9.74, 3.1], [4.12, 8.1, 4.26], [6.5, 6.94, 5.72], [3.9, 6.62, 10.08], [4.77, 5.36, 2.28], [3.74, 4.75, 4.6], [8.15, 5.16, 7.75], [9.28, 9.08, 3.42], [2.07, 2.8, 6.57], [4.66, 3.44, 7.38], [1.69, 8.27, 7.4], [1.86, 1.38, 0.72], [9.2, 2.57, 7.81], [0.7, 9.66, 0.49], [3.63, 0.11, 3.55], [2.08, 10.12, 5.64], [7.83, 1.41, 4.25], [3.78, 8.94, 9.3], [1.08, 4.23, 3.41], [10.57, 0.98, 10.12], [0.39, 0.36, 7.16], [2.52, 3.02, 9.18], [6.2, 10.79, 2.82], [3.89, 0.53, 7.32], [8.78, 0.13, 6.36], [10.55, 8.91, 5.73], [5.08, 2.31, 4.73], [9.03, 6.33, 4.63], [6.36, 2.84, 2.35], [5.88, 9.98, 8.34], [7.87, 6.29, 2.17], [6.24, 9.58, 10.89], [2.69, 6.99, 1.95], [9.55, 0.98, 2.2], [10.72, 4.43, 9.16], [6.32, 7.37, 9.09], [10.64, 6.65, 1.97], [10.6, 9.31, 8.59], [8.97, 3.6, 2.94], [4.0, 9.33, 1.38], [3.57, 3.0, 2.54], [5.28, 1.68, 9.49], [8.68, 9.38, 0.96], [2.26, 0.16, 9.38], [2.47, 5.51, 7.52], [2.48, 4.81, 0.47], [1.07, 7.07, 9.98]], "W": [[4.8, 3.67, 3.62], [5.33, 8.22, 10.24], [8.08, 2.1, 2.65], [7.43, 6.28, 3.9], [7.51, 10.36, 7.43], [9.69, 4.25, 7.71], [10.58, 7.58, 9.05], [4.2, 5.42, 0.54]], "Zn": [[2.11, 8.9, 1.67], [2.61, 8.18, 5.46], [9.91, 0.84, 8.3], [1.57, 2.63, 2.23], [2.0, 1.22, 7.71], [5.99, 2.37, 0.29], [9.29, 10.13, 4.91], [10.31, 10.11, 2.0], [4.61, 7.67, 2.47], [10.59, 7.67, 4.06], [2.69, 7.14, 8.66], [2.34, 5.74, 3.53], [1.19, 6.37, 0.86], [6.07, 0.67, 4.8], [7.51, 9.4, 2.54], [9.8, 2.12, 0.47], [9.06, 7.46, 1.1], [3.48, 1.47, 10.35], [1.03, 3.15, 5.01], [10.45, 4.74, 2.41], [1.14, 3.63, 10.37], [7.35, 6.85, 7.47], [7.86, 10.76, 10.89], [0.91, 5.98, 6.35]]}}, "density": {"method": "The volume that VASP's r²SCAN+rVV10 gave after the learned potential's quench.", "known_error": "It was 4% from the measured density (root mean square) in 45 oxide glasses and dense films.", "g_per_cm3": 5.83}, "thermal_conductivity": {"method": "Calculated by the harmonic theory of Allen and Feldman, in r²SCAN+rVV10 without spin, by our plane-wave PAW DFT code. That relaxed the cell's atoms again at its volume, to 0.003 eV/Å, and found its force constants by perturbation theory, at 500 eV and Γ. They were interpolated to 4×4×4 wavevectors, with the long-ranged forces of the Born charges. A mode's diffusivity sums its couplings to the others by the heat flux, and we gave that sum's delta function a Gaussian's standard deviation of 0.95 meV, which is four spacings of the lower half of the modes. The modes have Bose–Einstein statistics, and the structure is frozen at every temperature. Anharmonicity, the long free paths of sound waves, any electrons' heat and a film's interfaces are left out.", "known_error": "It usually reads low, and it failed its check on films. For about 55 bulk oxide glasses at room temperature, it gave a median 0.8 of the measured value, and 0.65 to 1.1 for eight in ten. About a quarter of those were measured as diffusivities, which we multiplied by our own heat capacities. For 19 oxide and nitride films the median was 0.8 too, but that range was 0.5 to 1.6, and it predicted the changes between one laboratory's films no better than assuming none. In–Zn and In–Ga–Zn oxides read 0.45 to 0.75, and no oxide of Hf or Zr could be checked. Other temperatures are nearly unchecked, and the cold values can be much lower still, as Si₃N₄'s was at 100 K.", "at_300_k_w_per_m_k": 0.614, "along_x_y_and_z_at_300_k_w_per_m_k": [0.618, 0.613, 0.612], "by_temperature_w_per_m_k": {"100 K": 0.372, "150 K": 0.476, "200 K": 0.54, "250 K": 0.584, "300 K": 0.614, "400 K": 0.653, "500 K": 0.675, "600 K": 0.688}}, "dielectric_response": {"method": "Perturbation theory in r²SCAN+rVV10 by our DFT code, on a shifted 2×2×2 mesh, with the ions' part from the harmonic modes at Γ. One soft mode can dominate that part in a cell.", "known_error": "These weren't themselves checked against measurements. In 356 oxide cells both constants were a median 2% above those of a method in VASP, whose static constant erred by about 25% against measured oxides. That one was 1.6 to 1.8 times too high for five of nine films with much La or Zr, and only 0.4 to 0.6 of the four highest measured constants, those of Nb₂O₅, SrTa₂O₆, LaLuO₃ and a bismuth borate.", "electronic_dielectric_constant": 3.77, "static_dielectric_constant": 12.0, "mean_born_charges_e": {"Ge": 3.4, "O": -1.91, "W": 5.11, "Zn": 2.25}}, "run_times": ["r²SCAN+rVV10 relaxation, perturbation theory with a field and Allen–Feldman sums in our DFT code (104 atoms): 664 s on 16 vCPUs (AMD EPYC)."]}